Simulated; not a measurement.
{"formula": "Hf2O(PO4)2", "space_group": "Cmce", "property": "lattice thermal conductivity", "of": {"temperature_K": 300}, "method": {"name": "the phonons' Boltzmann equation with three-phonon, four-phonon and isotope scattering, and wave-like tunnelling between branches, on forces from r²SCAN", "program": "The DFT code, phono3py 4.13 and FourPhonon 1.3, with our own scripts for the force constants", "known_error": "In our test of r²SCAN near 300 K on 44 crystals that are bonded in three dimensions, it lay typically 13% above single crystals' measured values and 50% above polycrystals', and one in ten was off by a factor of 2."}, "notes": ["The crystal is taken as perfectly ordered, and any mixing of its elements on one kind of site, as in a solid solution, would usually lower the conductivity, and greatly if their masses differ widely.", "The conductivity is a mean over directions, for the perfect lattice as it is at 0 K, whether or not that survives to this temperature.", "The force constants were fitted to the forces in 54 randomly displaced supercells, with Born charges found by perturbation theory with r²SCAN.", "The strongest bonds set the cubic forces' share, which says little of a loosely held atom.", "The carriers' medians are weighted by the heat that each mode carries, and that of the free path needn't be the product of the other two. These medians follow whichever modes still carry the heat, so more scattering can raise them.", "Branches are counted from the lowest at each wavevector.", "The phonons' mesh has 210 wavevectors, and a listed mode's share of the heat is that of all its equivalent wavevectors together. The modes nearest Γ also stand for the longer waves that the mesh misses, so their shares, and those of the lowest frequencies, depend on the mesh.", "Tunnelling between branches is in the conductivity, and is left out of the shares of the heat and of the medians.", "The grains' walls are taken to scatter every phonon. The values by axis within one grain have the bulk crystal's tunnelling.", "An element's sites are numbered in the order in which the structure lists them.", "Wavevectors q are in the reciprocal axes of the conventional cell.", "The values leave out spin–orbit coupling.", "The remaining notes are on the crystal's structure and ground state.", "The gap in r²SCAN is typically 20 to 30% too narrow, by our tests."], "structure": {"cell": {"a": 6.61, "b": 8.661, "c": 11.864}, "sites": [["Hf", "8f", 0, 0.2059, 0.0621], ["P", "8f", 0, 0.1066, 0.3527], ["O", "4a", 0, 0, 0], ["O", "8f", 0, 0.0639, 0.6229], ["O", "8f", 0, 0.1383, 0.228], ["O", "16g", 0.1761, 0.1913, 0.415]], "relaxed_in": "r²SCAN", "starting_structure": "a calculated one from the Materials Cloud three-dimensional crystals database, as copied in the data set Massive Atomic Diversity"}, "values": {"conductivity_W_per_m_K": 5.8, "conductivity_by_axis_W_per_m_K": {"a": 7.5, "b": 5.1, "c": 4.9}, "isotopically_pure_conductivity_W_per_m_K": 5.8, "conductivity_in_100_nm_grains_W_per_m_K": 3.8, "conductivity_by_axis_within_one_100_nm_grain_W_per_m_K": {"a": 4.7, "b": 3.4, "c": 3.4}, "frequency_below_which_heat_is_carried_in_100_nm_grains_cm-1": {"50%": 77, "90%": 236}, "percent_of_heat_by_the_lowest_three_branches_in_100_nm_grains": 57, "lattice_thermal_diffusivity_mm2_per_s": 2.8, "isochoric_heat_capacity_MJ_per_m3_K": 2.11, "heat_carriers": {"median_free_path_nm": 41, "median_speed_km_per_s": 3.0, "median_lifetime_ps": 11, "percent_of_heat_capacity_that_carries_half_the_heat": 0.86}, "frequency_below_which_heat_is_carried_cm-1": {"50%": 61, "90%": 175}, "percent_of_heat_by_frequency_cm-1": {"0 to 50": 35, "50 to 100": 44, "100 to 150": 9, "150 to 200": 4, "200 to 250": 3, "250 to 300": 1, "over 300": 4}, "percent_of_heat_by_branch": {"1": 31, "2": 28, "3": 12, "4": 4, "5": 3, "6": 1, "7 to 78": 21}, "modes_that_carry_the_most_heat": [{"branch": 1, "at": "q = (1/7, 0, 0)", "equivalent_wavevectors": 2, "frequency_cm-1": 20, "speed_km_per_s": 2.7, "lifetime_ps": 190, "percent_of_heat": 4.6}, {"branch": 2, "at": "q = (1/7, 0, 0)", "equivalent_wavevectors": 2, "frequency_cm-1": 24, "speed_km_per_s": 3.2, "lifetime_ps": 100, "percent_of_heat": 3.5}, {"branch": 1, "at": "q = (0, 1/5, 0)", "equivalent_wavevectors": 2, "frequency_cm-1": 21, "speed_km_per_s": 2.5, "lifetime_ps": 140, "percent_of_heat": 3.2}, {"branch": 1, "at": "q = (1/7, 1/5, 0)", "equivalent_wavevectors": 4, "frequency_cm-1": 35, "speed_km_per_s": 3.2, "lifetime_ps": 43, "percent_of_heat": 2.7}, {"branch": 2, "at": "q = (1/7, 1/5, 1/3)", "equivalent_wavevectors": 8, "frequency_cm-1": 56, "speed_km_per_s": 4.0, "lifetime_ps": 13, "percent_of_heat": 2.6}, {"branch": 1, "at": "q = (0, 1/5, 1/3)", "equivalent_wavevectors": 4, "frequency_cm-1": 37, "speed_km_per_s": 3.0, "lifetime_ps": 39, "percent_of_heat": 2.5}, {"branch": 2, "at": "q = (0, 1/5, 0)", "equivalent_wavevectors": 2, "frequency_cm-1": 26, "speed_km_per_s": 3.1, "lifetime_ps": 71, "percent_of_heat": 2.5}, {"branch": 3, "at": "q = (1/7, 0, 0)", "equivalent_wavevectors": 2, "frequency_cm-1": 51, "speed_km_per_s": 6.7, "lifetime_ps": 16, "percent_of_heat": 2.4}], "heat_capacity_weighted_anharmonic_linewidth_percent_of_frequency": 1.7, "cubic_forces_at_classical_thermal_displacements_percent_of_harmonic": 12, "four_phonon_percent_of_heat_carrying_phonons_scattering": 13, "tunnelling_percent_of_conductivity": 6}, "ground_state": {"method": "r²SCAN", "program": "dft", "energy_above_hull_meV_per_atom": 5, "magnetic_order": "none"}, "notes_on_the_results": {"notes": ["The conductivity would be 17% higher without four-phonon scattering, and unchanged in the relaxation-time approximation.", "Our own correction for the longest sound waves, which phono3py's mesh samples poorly, gives 16% of the conductivity.", "Tunnelling isn't calculated again for the mean values without four-phonon scattering, with one isotope of each element and in grains, but is held at 0.37 W/(m K).", "By the fitted force constants, the lowest optical mode at Γ is 54 cm⁻¹, moving the atoms mostly along a, with 57% of its kinetic energy on O (32% on O2 and 23% on O4) and 35% on Hf; and the lowest mode of the waves that double the cell, at q = (0, 0, 1/2), is 43 cm⁻¹, moving the atoms mostly along a, with 59% of its kinetic energy on Hf, 29% on O (14% on O2 and 12% on O4) and 12% on P.", "A separate calculation of its harmonic spectrum, by frozen waves, found no imaginary mode at its own wavevectors.", "The remaining notes are on the crystal's structure and ground state.", "The crystal lies 5 meV per atom above another structure of this formula, one from the Materials Project in space group C2/m."]}, "run_times": {"this_property": ["Drawing of randomly displaced supercells: 2 s on 4 vCPUs (AMD EPYC).", "r²SCAN single point, 54 runs: from 9 s (104 atoms, 2 k-points) to 48 s (130 atoms, 2×2×2 k-mesh) on 16 vCPUs (AMD EPYC), summing to 17 min.", "r²SCAN single point, 4 runs (78 atoms, 2 k-points): 20 to 21 s each on 4 vCPUs (AMD EPYC), summing to 81 s.", "r²SCAN DFPT permittivity and Born charges with their ground state (26 atoms, 30 k-points, further k-points of its own for the field's response): 25 s on 16 vCPUs (AMD EPYC).", "phono3py and FourPhonon, phonon Boltzmann transport with three-phonon scattering and randomly sampled four-phonon processes, after a fit of force constants to given forces (26 atoms, 210 three-phonon q-points): 3.4 min on 16 vCPUs (Intel Xeon).", "Together these used 5.6 vCPU-hours."]}}